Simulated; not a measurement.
{"formula": "K2Na2SeS", "space_group": "P4mm", "property": "orbital make-up of the electronic states", "method": {"name": "r²SCAN+rVV10, with Löwdin's projections of the states", "program": "our DFT code", "known_error": "In our tests on 61 crystals, our DFT code and VASP agreed within 0.05 eV on a centre and 1 point on a share nine times in ten, but another choice of orbitals often changes a share by 10 to 60% of itself, and typically moves a centre by 0.1 eV, or by 0.3 for an early metal's d and 0.7 for a metal's p."}, "notes": ["Our DFT code projects the states on free atoms' orbitals, made orthogonal by Löwdin's method, and our own script averages over energy, so counts and shares are approximate.", "A shell's centre is the mean energy of the middle 80% of its filled states, over all its element's atoms, and its marks are the means around their 10% and 90% points. Its count includes its share of the bonds, so a formally empty shell has one too.", "Energies are from the valence-band top, and states are counted down to −17 eV. A shell may have gaps between its marks, so its centre is a mean and needn't be a level. Weight in a distant band can pull a mark far out, and the centre too.", "The shares of the highest filled and the lowest empty state are means over any states that are degenerate with them. Those within 0.3 eV can differ, since a flatter band nearby can outweigh that state.", "These states are calculated without spin–orbit coupling, which would split Se 4p.", "The remaining notes are on the crystal's structure and ground state.", "The gap in r²SCAN+rVV10 is typically 20 to 30% too narrow, by our tests."], "caution": "Some of these results are doubtful; see the notes after them.", "values": {"filled_shells": {"K 3p": {"electrons_per_atom": 6.0, "centre_eV": -13.34, "lower_mark_eV": -13.5, "upper_mark_eV": -13.2}, "Se 4p": {"electrons_per_atom": 5.4, "centre_eV": -0.63, "lower_mark_eV": -1.4, "upper_mark_eV": -0.1}, "S 3p": {"electrons_per_atom": 5.4, "centre_eV": -0.72, "lower_mark_eV": -1.4, "upper_mark_eV": -0.3}}, "shares_within_0.3_eV_of_the_valence_band_top_percent": {"Se 4p": 72, "S 3p": 25, "the rest": 3}, "shares_within_0.3_eV_of_the_conduction_band_bottom_percent": {"Se 4p": 2, "S 3p": 2, "the rest": 95}, "shares_of_the_highest_filled_state_percent": {"Se 4p": 77, "S 3p": 21, "the rest": 2}, "shares_of_the_lowest_empty_state_percent": {"the rest": 100}}, "structure": {"cell": {"a": 4.621, "c": 7.523}, "sites": [["K", "1a", 0, 0, 0], ["K", "1b", 0.5, 0.5, 0.2927], ["Na", "2c", 0.5, 0, 0.6589], ["Se", "1a", 0, 0, 0.4309], ["S", "1b", 0.5, 0.5, 0.8694]], "relaxed_in": "r²SCAN+rVV10", "starting_structure": "a calculated one from the Open Quantum Materials Database"}, "ground_state": {"method": "r²SCAN+rVV10", "program": "our DFT code", "energy_above_hull_meV_per_atom": 14, "magnetic_order": "none"}, "notes_on_the_results": {"notes": ["The highest energy at which K 3p holds most of the states is −13.16 eV, and the next band begins 2.30 eV above that.", "The rest of the states lies in shells that aren't named, such as most elements' outer s, or in no orbital, as between the atoms. At the conduction-band bottom it is so large that the named shells are a poor description. Most metals' empty p shells aren't projected on, so their neighbours' counts and shares take in part of that weight."]}, "run_times": {"this_property": ["Our DFT code, r²SCAN+rVV10 single point with density of states (6 atoms, 144 k-points, 1,152-point k-mesh for the density of states): 24 s on 16 vCPUs (Intel Xeon)."]}}